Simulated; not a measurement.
{"formula": "GaN", "space_group": "P6_3mc", "property": "point defect", "of": {"defect": "interstitial Ga"}, "method": {"name": "HSE06 supercell at one k-point, with the atoms relaxed from where r²SCAN left them after a search in PBEsol, and corrected for its size, with r²SCAN's changes of energy in a larger supercell of 140 atoms", "program": "VASP 6.6.1, with our DFT code for the band gap and the permittivities, and pydefect 0.10.1 for the correction", "known_error": "This sort of defect wasn't checked systematically, but donors' levels deeper than 0.1 eV were 0.3 eV from measured ones on average, and anion vacancies' 0.5 eV; those tests had no larger supercell and no relaxation in the hybrid."}, "notes": ["Charges from +3 to +1 were calculated, in a supercell of 72 atoms whose images lie 9.5 Å apart. There, at one mean-value k-point, away from Γ, VASP relaxed seven defect structures with PBEsol, and then, with r²SCAN, the best at each charge that the defect held. A relaxation stops, often at its first step in the second functional, once it is predicted to gain under 4 meV more in the first or 8 meV in the second, and that gain is counted. One that runs out of steps may have up to 50 meV left. The size correction (after Kumagai and Oba) uses a static permittivity of 9.6 to 10.6 by axis.", "Each charge's spin was chosen in PBEsol, at a k-point that splits degenerate levels, so a higher one may be the true one. Only the nearest neighbours are listed, so longer bonds may be left out.", "The remaining notes are on the crystal's structure and ground state.", "The gap in r²SCAN is typically 20 to 30% too narrow, by our tests."], "caution": "Some of these results are doubtful; see the notes after them.", "values": {"host_band_gap_eV": 3.2, "stable_charges": [3, 2, 1, 0], "further_charges_may_be_stable": true, "transition_levels": [{"charges": "+3/+2", "above_valence_band_eV": 2.02, "below_conduction_band_eV": 1.17}, {"charges": "+2/+1", "above_valence_band_eV": 2.42, "below_conduction_band_eV": 0.78}, {"charges": "+1/0", "above_valence_band_eV": 3.17, "below_conduction_band_eV": 0.03, "kind": "shallow donor"}], "capture_of_a_carrier": {"charge_before": 2, "captures": "hole", "zero_phonon_line_eV": 2.02, "relaxation_energy_eV": 0.7, "mean_phonon_energy_meV": 70, "huang_rhys_factor": 9.9, "classical_barrier_to_nonradiative_capture_eV": 0.63, "emission_peak_if_radiative_eV": 1.32, "emission_width_at_300_K_eV": 0.56}}, "structure": {"cell": {"a": 3.183, "c": 5.183}, "sites": [["Ga", "2b", "1/3", "2/3", 0], ["N", "2b", "1/3", "2/3", 0.3768]], "relaxed_in": "r²SCAN", "starting_structure": "a calculated one from the Materials Project"}, "ground_state": {"method": "r²SCAN", "program": "our DFT code", "energy_above_hull_meV_per_atom": 0, "magnetic_order": "none"}, "notes_on_the_results": {"notes": ["VASP then relaxed the perfect cell and three of the defect's structures in HSE06, on the same lattice. The perfect cell's atoms hardly moved. The valence-band top is the perfect cell's highest level, moved by r²SCAN's step from its k-point to the true top, and the gap of 3.2 eV is HSE06's by our DFT code.", "With r²SCAN, VASP also relaxed the states that are stable or nearly so in a larger supercell, of 140 atoms whose images lie 12.2 Å apart, and corrected them likewise. That changed their energies by −0.22 eV at +3, −0.13 eV at +2 and −0.11 eV at +1. HSE06 wasn't run in that cell, and its energies at those charges are given the same changes.", "As the Fermi level rises through the gap, the defect's charge goes from +3 to +2, then +1, then 0. (+3/+2) lies 2.02 eV above the valence-band top and 1.17 eV below the conduction-band bottom. (+2/+1) lies 2.42 eV above the valence-band top and 0.78 eV below the conduction-band bottom. (+1/0) is shallow: no supercell had that charge, and a hydrogen-like model with a calculated band mass of 0.19 free-electron masses binds it by roughly 0.027 eV. No negative state was found to be stable in the gap.", "Counting from the valence-band top, the study from r²SCAN's energies, in the same gap, has (+3/+2) at 1.86 eV; (+2/+1) at 2.30 eV; (+1/0) shallow, about 0.027 eV from the conduction-band bottom by a hydrogen-like model.", "At a charge of +3, it has 3 N at 1.94 Å. At a charge of +2, with one unpaired electron and 39% of the atoms' spin on one Ga, it has 3 N at 1.95 Å. At a charge of +1, it has 3 N at 2.00 Å and 3 Ga at 2.37 Å.", "The defect's own relaxation in HSE06 gained 0.04 eV at +3, 0.03 eV at +2 and 0.04 eV at +1.", "At a charge of +2 the defect can capture a hole from the valence-band top, which frees 2.02 eV. The atoms then move, by 2.4 amu^½ Å in mass-weighted distance, and give 0.70 eV to phonons, so the emission peaks at 1.32 eV. Of that relaxation, 0.19 eV is the correction for the cell's size, mostly for the ions' polarisation beyond it. The motion and its forces are only those within the cell. By the forces that set off that motion, the phonons' mean energy is 70 meV, and so the Huang–Rhys factor is 9.9. That makes the band 0.52 eV wide at half its height in the cold, and 0.56 eV at 300 K. The two states' parabolas cross 0.63 eV up, which is the classical barrier to capture without light. Any error in HSE06's gap passes into these energies. Stiff modes rule the phonons' mean energy, so the Huang–Rhys factor is a lower bound. In our one test, HSE06 put the emission of C in GaN 0.6 eV too low.", "No run was made at a charge of 0, so a deeper state there isn't ruled out. No run was made at a negative charge, since the search stops where PBEsol shows no level of the defect's own for more electrons, so such a state isn't ruled out. No search was made for a distortion that traps its electron on the host's atoms, and one so light is taken to stay free.", "A shallow level's depth isn't the hybrid's own, since the model takes its mass and permittivity from the study in r²SCAN. HSE06 often makes so wide a gap too narrow, by a few tenths of an eV or, in the widest, by over 2 eV, so levels may lie further from one edge or both than is given, and one just inside the true gap may be missed."]}, "run_times": {"this_property": ["Our DFT code, r²SCAN single point (4 atoms, 245 k-points): 5 s on 4 vCPUs (AMD EPYC).", "Our DFT code, HSE06 single point (4 atoms, 245 k-points): 9 s on 16 vCPUs (AMD EPYC).", "Our DFT code, r²SCAN single point with band energies (4 atoms, 486 k-points, bands at 4 k-points): 3 s on 4 vCPUs (AMD EPYC).", "Our DFT code, r²SCAN DFPT Γ-point phonons, permittivity and Born charges with their ground state (4 atoms, 486 k-points, 486-point k-mesh for the density and further k-points of its own for the field's response): 17 s on 4 vCPUs (AMD EPYC).", "pydefect, finite-size charge corrections, 18 runs: 2 to 3 s each on 4 vCPUs (AMD EPYC), summing to 39 s.", "Its runs, timed or not, include those on the perfect crystal, and the semilocal search for the defect's structures."]}}